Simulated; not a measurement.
{"formula": "La2ScIn", "space_group": "I4/mmm", "property": "optical response and colour of a metal", "method": {"name": "r²SCAN", "program": "dft", "known_error": "In our tests on 21 metals, its reflectance near 633 nm missed the measured one by 4 percentage points in the median, but by 19 to 28 in copper, TiN and AuAl₂, and in an earlier test by 38 in VN."}, "notes": ["The spectrum is that of independent particles, without local fields or spin–orbit coupling. The free electrons' damping isn't calculated, but taken as 0.1 eV. The transitions between bands are smeared by 0.1 eV, and their lifetimes, which would smooth peaks and dips, are left out.", "A reflectance is a flat surface's at normal incidence, and the colour is that of its mirror reflection in daylight. They and ε are means over polarisations. The film is free-standing and has that mean ε, and the sunlight is AM1.5G. The sphere is far smaller than the wavelength, and a value for a range is a mean over photon energy.", "r²SCAN misplaces the f levels of La, so the transitions from or to them are unreliable.", "The lowest plasmon is taken as the first energy at which ε₁ rises through zero with an ε₂ under 2, or under 5 if that zero is sharp. The strongest peak of energy loss can lie far higher. Over 8 eV ε₁ often grazes zero, so the plasmon can be many eV wide, and another zero could have counted. Its energy hasn't been tested against measurement."], "structure": {"cell": {"a": 4.794, "c": 10.277}, "sites": [["La", "4d", 0, 0.5, 0.25], ["Sc", "2a", 0, 0, 0], ["In", "2b", 0, 0, 0.5]], "relaxed_in": "r²SCAN", "starting_structure": "a calculated one from the Alexandria database"}, "values": {"unscreened_plasma_energy_of_free_electrons_eV": 3.34, "least_unscreened_plasma_energy_over_polarisations_eV": 3.23, "polarisation_of_plasmon_and_onset": "none, as they are those of the mean ε", "lowest_plasmon_eV": 11.28, "interband_onset_eV": null, "reflectance_percent": {"450 nm": 63, "550 nm": 63, "633 nm": 63, "650 nm": 63}, "permittivity_at_633_nm": {"ε1": -6.6, "ε2": 27}, "interband_ε2": {"0.5 eV": 72, "0.75 eV": 45, "1 eV": 37, "1.25 eV": 30, "1.5 eV": 30, "2 eV": 26, "3 eV": 10, "5 eV": 5.2}, "plasmonic_quality_−ε1/ε2_at_633_nm": 0.25, "colour_CIELAB": {"L*": 84, "a*": 0, "b*": 0, "C*": 1}, "sunlight_absorbed_by_an_opaque_piece_percent": 37, "daylight_through_a_10_nm_film_percent": 19, "width_of_hyperbolic_range_eV": 0.0, "absorption_of_a_small_sphere_in_water_um2_per_um3": {"400 to 700 nm": 15, "700 to 1350 nm": 4.5}, "mean_interband_ε2_from_800_to_2500_nm": 39}, "ground_state": {"method": "r²SCAN", "program": "dft", "energy_above_hull_meV_per_atom": 79, "magnetic_order": "none"}, "notes_on_the_results": {"notes": ["The free electrons' plasma energy is 3.34 eV (3.4 across c and 3.2 along c). The mean ε₁ first rises through zero at 1.30 eV, but with an ε₂ of 29 that is too damped to count as a plasmon. The lowest zero that is sharp, or has little loss, is the plasmon at 11.28 eV. By axis, the lowest plasmons are: none under 8 eV (a zero at 1.37 eV is too damped) across c and 4.88 eV (a zero at 0.90 eV is too damped) along c.", "Up to 8 eV, the mean ε₂ of the transitions between bands has a local peak of 7.7 at 5.2 eV. It is already over 1 at 0.3 eV, the lowest energy that is looked at, so no onset is given. A clear window, in which it stays under 1 just above the plasmon, is looked for only where the plasmon lies under 5 eV.", "At 633 nm, depending on the polarisation, it reflects 62% across c and 66% along c, a contrast of 5 points by the unrounded values.", "Between 0.5 and 5 eV, a small sphere of it in water absorbs with its most prominent peak at 4.63 eV, where its cross-section for each volume is 106 μm² per μm³ and ε is −2.2 + 3.1i for the polarisation that absorbs most. The sphere's plasmon needs ε₁ near −3.5 and a small ε₂.", "From 0.90 eV to 1.36 eV, ε₁ is negative for one polarisation and positive for another, and that is the widest of several such stretches. But to count as hyperbolic it has to be larger in size than ε₂ in both, and no such range is 0.05 eV wide. Within that stretch it comes nearest at 1.16 eV, where ε is −7.7 + 32i across c and 7.3 + 34i along c."]}, "run_times": {"this_property": ["r²SCAN single point with independent-particle optics (4 atoms, 600 k-points, 87 bands, k·p interpolation between the k-points): 93 s on 4 vCPUs (Intel Xeon)."]}}